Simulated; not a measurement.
{"what": "The passage of one Li atom through monolayer h-BN with a single B vacancy, at 6% biaxial tension.", "series": ["Metals through monolayer h-BN with a single B vacancy, at 6% biaxial tension (the metal changes)", "Li through monolayer h-BN with a single B vacancy, under biaxial tension (the strain changes)"], "method": "Plane-wave PAW DFT in our DFT code, with a smooth cutoff about 510 eV, Gaussian smearing of 0.01 eV, a dipole correction and a search for lower electronic states at each minimum and top. Structures, and every value that names no other method, are from r²SCAN+rVV10 on Γ alone, at its own lattice constant. The values of HSE06+rVV10, rev-vdW-DF2, RPBE are single points at those structures, and not their own minima or saddles. HSE06's rVV10 has our DFT code's own fitted damping. RPBE has no dispersion. The periodic cell is neutral, with one guest, and the sheet free-standing, with no substrate, metal film or field. Energies are static, with no zero-point or thermal terms, and with collinear spin and no spin–orbit coupling.", "search": "The learned potential PET-MAD-S 1.6 proposed the structures: it dropped the atom on up to ten spots of each face (or of one, where they're alike) and put it at 16 random places in the sheet, all within 2.3 Å of the defect's middle. The minima and tops given here were then relaxed in r²SCAN+rVV10, with every atom free and the cell fixed, the tops by a climbing elastic band. The atom was also dropped into the widest channel in r²SCAN+rVV10 itself. The path is the lowest over all those hops, which may be joined through copies by symmetry. Hops that looked far lower than the highest weren't climbed. No path was tried on which the atom stays behind in place of one of the sheet's, so a lower route may exist.", "lab_check": "The barriers are unchecked, as we found no measured one for a metal's passage through a known opening. Against related measurements, mostly on supported sheets or bulk crystals, r²SCAN+rVV10 missed two of our marks. Taking a top under the free atom's energy plus 0.3 eV as passable, it gave 4 of 5 reported outcomes (3 of them inferred with DFT's help), but not the only one that was blocked, Au at bilayer silica. For K on graphene it gave a binding 46% (0.46 eV) stronger, and a height just over 7% lower, than those on graphite, against marks of 25% and 7%. It met our marks on 6 bond lengths in graphene's holes (1.2% off on average; 4 are EXAFS fits of N-doped carbon powders) and on adatoms' sites and magnetism (5 of 6 right, but not Co's site).", "known_errors": "The search can miss a lower path or minimum. A second one, with other random starts and twice the effort, moved 5 of 58 random cases' barriers by over 0.1 eV: one down by 0.4 eV (53%), and four up by 8 to 14%. Another learned potential led DFT to a barrier over 0.1 eV lower in 2 of 27 (by 4 to 5%), and to such a deeper minimum in 1 of 28 (by 7% of its binding). Cells about twice as large moved 10 barriers by 0.05 eV on average (1.5% of their mean, but 45% of the smallest), and their binding energies by up to 7%, though the cases that depend most on the k-mesh weren't among them. In 4 cases VASP, on the same structures, differed by up to 0.02 eV in the barrier (at most 8%) and up to 0.13 eV in the binding energy (29% of that one).", "definitions": "A minimum counts if the guest has pulled none of the sheet's atoms from its place and lies within 3.1 Å of the defect's axis, or else only where no other was found. A landing is the lowest such one that an atom dropped from that side relaxed into, which can lie within the sheet, or at which the proposed paths stopped at over 0.5 Å from the middle on that side, if the way from there has the same top. A barrier is the path's top over that landing, so it leaves out the energy to get away again afterwards. The binding energy is the free atom's and the empty sheet's, less that of the deepest minimum that counts, which needn't lie on the path. A height is over the sheet's middle plane, as that lies about the atom. The solid metal is bcc Li.", "empty_sheet": {"cell": "N36B35", "unstrained_lattice_constant_A": 2.499, "faces_are_alike": true, "widest_straight_channel_radius_to_the_nuclei_A": 1.88, "buckling_A": 0.0, "cell_moment_muB": {"r²SCAN+rVV10": 1.0, "HSE06+rVV10": 1.0, "rev-vdW-DF2": 1.0, "RPBE": 1.0}, "highest_filled_and_lowest_empty_level_from_the_upper_vacuum_eV": {"r²SCAN+rVV10": [-6.23, -4.73], "HSE06+rVV10": [-6.78, -4.36]}, "about": "This is the lowest form that was found from starts near the plain cut. One whose atoms have hopped to other sites could be lower.", "largest_move_as_the_opening_relaxed_A": 0.36}, "free_atom_moment_muB": {"r²SCAN+rVV10": 1.0, "HSE06+rVV10": 1.0, "rev-vdW-DF2": 1.0, "RPBE": 1.0}, "outcome": "In r²SCAN+rVV10 the opening holds the atom 4.7 eV more tightly than the perfect sheet does, so getting away costs more than passing.", "energies": {"barrier_from_above_eV": {"r²SCAN+rVV10": 0.58, "HSE06+rVV10": 0.56, "rev-vdW-DF2": 0.61, "RPBE": 0.66}, "binding_energy_eV": {"r²SCAN+rVV10": 4.83, "HSE06+rVV10": 4.68, "rev-vdW-DF2": 5.13, "RPBE": 4.75}, "top_over_the_free_atom_eV": {"r²SCAN+rVV10": -4.24, "HSE06+rVV10": -4.13, "rev-vdW-DF2": -4.51, "RPBE": -4.09}, "deepest_minimum_over_the_solid_metal_eV": {"r²SCAN+rVV10": -3.2}, "top_over_the_solid_metal_eV": {"r²SCAN+rVV10": -2.62}, "deepest_minimum_over_an_adatom_on_the_perfect_sheet_eV": {"r²SCAN+rVV10": -4.66, "HSE06+rVV10": -4.52, "rev-vdW-DF2": -4.93, "RPBE": -4.79}, "top_over_an_adatom_on_the_perfect_sheet_eV": {"r²SCAN+rVV10": -4.07, "HSE06+rVV10": -3.97, "rev-vdW-DF2": -4.32, "RPBE": -4.13}}, "agreement": {"barrier_from_above": "The 4 functionals span 0.10 eV (17% of r²SCAN+rVV10's value), and agree on the sign.", "binding_energy": "The 4 functionals span 0.45 eV (9% of r²SCAN+rVV10's value), and agree on the sign.", "top_over_the_free_atom": "The 4 functionals span 0.42 eV (10% of r²SCAN+rVV10's value), and agree on the sign."}, "rates": {"about": "log₁₀ of the passages a second of an atom at the upper landing, by Arrhenius's law with an assumed, and not calculated, attempt frequency of 10¹³ per second. It leaves out getting away on the far side, and the atom's leaving by easier ways.", "at_100_C": {"r²SCAN+rVV10": 5.2, "HSE06+rVV10": 5.4, "rev-vdW-DF2": 4.8, "RPBE": 4.1, "spread_in_decades": 1.4}, "at_400_C": {"r²SCAN+rVV10": 8.7, "HSE06+rVV10": 8.8, "rev-vdW-DF2": 8.4, "RPBE": 8.1, "spread_in_decades": 0.7}}, "landing_from_above": {"height_A": 1.0, "nearest_neighbours_A": {"N": [2.02, 2.02, 2.02]}, "guest_hirshfeld_moment_muB": 0.02, "guest_bader_charge_e": 0.9, "largest_move_of_a_sheet_atom_A": 0.15, "cell_moment_muB": {"r²SCAN+rVV10": 2.0, "HSE06+rVV10": 2.0, "rev-vdW-DF2": 2.0, "RPBE": 2.0}, "highest_filled_and_lowest_empty_level_from_the_upper_vacuum_eV": {"r²SCAN+rVV10": [-5.86, -4.95], "HSE06+rVV10": [-6.17, -4.71]}}, "top_of_the_path": {"height_A": 0.0, "nearest_neighbours_A": {"N": [1.86, 1.9, 1.9]}, "guest_hirshfeld_moment_muB": 0.07, "guest_bader_charge_e": 0.88, "largest_move_of_a_sheet_atom_A": 0.06, "cell_moment_muB": {"r²SCAN+rVV10": 2.0, "HSE06+rVV10": 2.0, "rev-vdW-DF2": 2.0, "RPBE": 2.0}, "highest_filled_and_lowest_empty_level_from_the_upper_vacuum_eV": {"r²SCAN+rVV10": [-6.1, -5.69], "HSE06+rVV10": [-6.51, -5.5]}, "energy_of_bending_the_sheet_alone_eV": 0.16}, "path": {"about": "From above to below, in r²SCAN+rVV10. Energies count from the landing from above, and the images' include the smearing's entropy.", "steps": [{"minimum_eV": 0.0, "height_A": 1.0, "nearest_neighbours_A": {"N": [2.02, 2.02, 2.02]}}, {"hop": "climbed", "top_eV": 0.58, "images_height_A": [1.0, 0.57, 0.0, -0.59, -1.0], "images_eV": [0.0, 0.22, 0.58, 0.2, 0.0], "images_cell_moment_muB": [2.0, 2.0, 2.0, 2.0, 2.0]}, {"minimum_eV": 0.0, "height_A": -1.0, "nearest_neighbours_A": {"N": [2.02, 2.02, 2.02]}}], "crosses_this_far_from_the_axis_A": 0.0}, "structures": {"about": "Cartesian positions in Å, from r²SCAN+rVV10, of the guest and of 24 of the sheet's atoms about its way.", "cell": [[15.896, 0.0, 0.0], [-7.948, 13.767, 0.0], [0.0, 0.0, 14.0]], "empty": ["N 1.64 -0.95 0.00", "B -1.37 2.37 0.00", "N -0.01 1.89 0.00", "N -1.35 3.90 0.00", "B 1.37 -2.38 0.00", "N 2.70 -3.12 0.00", "B 2.74 0.00 0.00", "N 4.05 -0.78 0.00", "B 1.37 2.37 0.00", "N 2.67 1.54 0.00", "B 0.00 4.64 0.00", "N 1.35 3.89 0.00", "B 4.01 -2.32 0.00", "B 3.99 2.30 0.00", "N -4.04 -0.78 0.00", "B -4.01 -2.32 0.00", "N -2.70 -3.11 0.00", "B -2.73 0.00 0.00", "N -1.63 -0.94 0.00", "B -3.99 2.31 0.00", "N -2.67 1.54 0.00", "B 0.00 -4.61 0.00", "B -1.36 -2.37 0.00", "N 0.00 -3.09 0.00"], "landing_from_above": ["Li 0.00 0.00 1.04", "N 1.56 -0.90 0.12", "B -1.35 2.36 0.01", "N 0.00 1.80 0.12", "N -1.35 3.89 0.00", "B 1.37 -2.35 0.01", "N 2.69 -3.11 0.00", "B 2.72 -0.01 0.00", "N 4.04 -0.78 0.00", "B 1.35 2.36 0.00", "N 2.67 1.54 -0.01", "B 0.00 4.63 0.00", "N 1.35 3.89 0.00", "B 4.01 -2.31 0.00", "B 3.98 2.30 -0.01", "N -4.04 -0.78 0.00", "B -4.01 -2.31 0.00", "N -2.69 -3.11 0.00", "B -2.72 -0.02 0.01", "N -1.55 -0.90 0.12", "B -3.98 2.30 -0.01", "N -2.67 1.54 -0.01", "B 0.00 -4.60 -0.01", "B -1.37 -2.35 0.01", "N 0.00 -3.08 -0.01"], "top_of_the_path": ["Li 0.03 0.02 0.00", "N 1.66 -0.97 0.00", "B -1.39 2.39 0.00", "N -0.01 1.92 0.00", "N -1.36 3.91 0.00", "B 1.37 -2.40 0.00", "N 2.71 -3.13 0.00", "B 2.76 -0.01 0.00", "N 4.06 -0.79 0.00", "B 1.37 2.39 0.00", "N 2.67 1.54 0.00", "B -0.01 4.65 0.00", "N 1.35 3.91 0.00", "B 4.02 -2.33 0.00", "B 3.99 2.31 0.00", "N -4.06 -0.79 0.00", "B -4.02 -2.32 0.00", "N -2.71 -3.12 0.00", "B -2.73 -0.05 0.00", "N -1.58 -0.91 0.00", "B -3.99 2.30 0.00", "N -2.68 1.55 0.00", "B 0.00 -4.61 0.00", "B -1.40 -2.34 0.00", "N 0.00 -3.09 0.00"]}, "run_times": ["relaxation with r²SCAN+rVV10 in our DFT code (2 atoms): 4 s on 8 vCPUs (AMD EPYC).", "starting structures, relaxed by the learned potential PET-MAD-S 1.6 (71 atoms): 71 s on 4 vCPUs (AMD EPYC).", "r²SCAN+rVV10 relaxations in our DFT code, with searches for lower electronic states, 18 runs (71 to 72 atoms): 114 to 281 s each on 16 vCPUs (AMD EPYC, Intel Xeon).", "a search for resting places and paths, by the learned potential PET-MAD-S 1.6 (72 atoms): 197 s on 8 vCPUs (AMD EPYC).", "r²SCAN+rVV10 climbing elastic band in our DFT code, with a search for lower electronic states at its top (72 atoms): 1,647 s on 16 vCPUs (AMD EPYC).", "single points in our DFT code, with searches for lower electronic states, by r²SCAN+rVV10, rev-vdW-DF2, RPBE, 4 runs (1 to 72 atoms): 37 to 404 s each on 16 vCPUs (AMD EPYC, Intel Xeon).", "HSE06+rVV10 single point in our DFT code, started from r²SCAN+rVV10's, with searches for lower electronic states, 3 runs (1 to 72 atoms): 12 to 35 s each on one H100.", "single points in our DFT code, with searches for lower electronic states, by r²SCAN+rVV10 (71 atoms): 58 s on 16 vCPUs (AMD EPYC).", "HSE06+rVV10 single point in our DFT code, started from r²SCAN+rVV10's, with searches for lower electronic states (71 atoms): 25 s on one H200.", "r²SCAN+rVV10 relaxation of the solid metal in our DFT code (1 atoms): 8 s on 8 vCPUs (AMD EPYC)."]}